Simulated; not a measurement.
{"formula": "ScRuIn", "space_group": "I4mm", "property": "orbital make-up of the electronic states", "method": {"name": "r²SCAN, with Löwdin's projections of the states", "program": "our DFT code", "known_error": "In our tests on 61 crystals, our DFT code and VASP agreed within 0.05 eV on a centre and 1 point on a share nine times in ten, but another choice of orbitals often changes a share by 10 to 60% of itself, and typically moves a centre by 0.1 eV, or by 0.3 for an early metal's d and 0.7 for a metal's p."}, "notes": ["Our DFT code projects the states on free atoms' orbitals, made orthogonal by Löwdin's method, and our own script averages over energy, so counts and shares are approximate.", "A shell's centre is the mean energy of the middle 80% of its filled states, over all its element's atoms, and its marks are the means around their 10% and 90% points. Its count includes its share of the bonds, so a formally empty shell has one too.", "Energies are from the valence-band top, and states are counted down to −12 eV, or −17 for Sc 3d, In 5s and In 5p. A shell may have gaps between its marks, so its centre is a mean and needn't be a level. Weight in a distant band can pull a mark far out, and the centre too.", "The shares of the highest filled and the lowest empty state are means over any states that are degenerate with them. Those within 0.3 eV can differ, since a flatter band nearby can outweigh that state.", "The rest of the states lies in shells that aren't named, such as most elements' outer s, or in no orbital, as between the atoms. Most metals' empty p shells aren't projected on, so their neighbours' counts and shares take in part of that weight.", "The d shell of Sc is wide enough to take in part of the neighbours' states, so its weight in the filled states can be too high.", "These states are calculated without spin–orbit coupling, which would split In 5p.", "The remaining notes are on the crystal's structure and ground state.", "In an intermetallic compound, boride, carbide or silicide of a transition metal, the gap in r²SCAN can be too wide as well as too narrow."], "values": {"filled_shells": {"Sc 3d": {"electrons_per_atom": 1.8, "centre_eV": -2.13, "lower_mark_eV": -4.6, "upper_mark_eV": -0.7}, "Ru 4d": {"electrons_per_atom": 7.5, "centre_eV": -2.13, "lower_mark_eV": -3.6, "upper_mark_eV": -1.1}, "In 5s": {"electrons_per_atom": 1.1, "centre_eV": -6.33, "lower_mark_eV": -8.2, "upper_mark_eV": -2.8}, "In 5p": {"electrons_per_atom": 2.2, "centre_eV": -2.99, "lower_mark_eV": -6.2, "upper_mark_eV": -0.9}}, "shares_within_0.3_eV_of_the_valence_band_top_percent": {"Sc 3d": 38, "Ru 4d": 33, "In 5p": 16, "In 5s": 3, "the rest": 10}, "shares_within_0.3_eV_of_the_conduction_band_bottom_percent": {"Ru 4d": 67, "Sc 3d": 16, "In 5p": 13, "In 5s": 2, "the rest": 3}, "shares_of_the_highest_filled_state_percent": {"Sc 3d": 53, "In 5p": 18, "Ru 4d": 17, "the rest": 12}, "shares_of_the_lowest_empty_state_percent": {"Ru 4d": 100}}, "structure": {"cell": {"a": 3.363, "c": 9.593}, "sites": [["Sc", "2a", 0, 0, 0], ["Ru", "2a", 0, 0, 0.3579], ["In", "2a", 0, 0, 0.6947]], "relaxed_in": "r²SCAN", "starting_structure": "a calculated one from the Alexandria database"}, "ground_state": {"method": "r²SCAN", "program": "our DFT code", "energy_above_hull_meV_per_atom": 0, "magnetic_order": "none"}, "run_times": {"this_property": ["Our DFT code, r²SCAN single point with density of states (3 atoms, 9×9×9 k-mesh, 18×18×18 k-mesh for the density of states): 26 s on 4 vCPUs (AMD EPYC)."]}}